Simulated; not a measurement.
{"title": "A matched pair for the selective deposition of Ru: Ru(EtCp)₂, with aniline as the inhibitor, on Ru(0001) and on H-terminated Si₃N₄", "precursor": "Ru(EtCp)₂ [bis(ethylcyclopentadienyl)ruthenium]", "inhibitor": "aniline", "co-reactant": "H₂ [hydrogen]", "series": ["Selective deposition: Ru(EtCp)₂ [bis(ethylcyclopentadienyl)ruthenium], after aniline, on two surfaces. The first is bare Ru(0001), and the second is each member in turn"], "method": "Plane-wave PAW DFT, on periodic slabs. Learned potentials quenched any glass and proposed the poses and paths, and r²SCAN+rVV10 refined the lowest, so it gives the structures, bond lengths and charges. The other functionals' energies are single points on those structures, with hybrids only where the slab has a gap. A lower pose or path may exist, and only a few sorts of first reaction were searched. On a layer those were up to three sorts at what is left of the surface, and one attack on the inhibitor.", "known_errors": "Such calculations failed our test of whether they predict a measured selectivity. A kinetic rule, which we fixed beforehand, turned their energies into a call of growth on one surface, on the other, or with no selectivity. It was right for 22 of 50 published cases (44%), where always saying “no selectivity” is right for 25. Of the 25 selective cases it got 6 and had 3 backwards, and it called 9 of the other 25 selective. Where all the functionals agreed it was right for 19 of 38. On 24 further cases it got 11, as does that same guess. This tests the slabs, the energies and that rule together, and says nothing of any one energy's accuracy. The simpler comparisons of rates that are given here weren't tested themselves, and neither they nor the methods' agreement should be read as a forecast of whether or where a film grows. Each surface is one small, ideal patch, which is taken to stay as it is. A rate is that of the most reactive site that was found, however scarce, so a face with few such sites can seem as reactive as one with many. Steps, grain boundaries, dirt, later reactions, the precursor's decomposition in the gas and the growth of nuclei are left out, so a ratio of first steps' rates isn't a film's selectivity. This method's transition states missed our check against measurements: r²SCAN+rVV10 put 18 of 19, mostly of small molecules on silicon and metals, lower against the gas than experiments do, and was off by 0.38 eV on average (76% of their mean size, or 3.7 decades in a rate at 250 °C), and rev-vdW-DF2 by 0.30 eV (59%). A second check judged r²SCAN+rVV10's mean errors by pass marks that we fixed beforehand. Its measurements are mostly of small molecules, and its desorptions mostly of weakly bound ones, near 200 K. The 55 free-energy barriers to desorption from metals were 22% off, mostly too high, which passes, but is no better than guessing one value for all (rev-vdW-DF2 was 30% off, mostly too low, and misses). Without Au and Ag r²SCAN+rVV10's error is 32%, which would miss. The 31 on bare oxides and graphite were 18% off, which passes (rev-vdW-DF2 was 29% off, and misses). The 20 prefactors of desorption were 1.5 decades off, mostly too high, which only just passes, but is no better than guessing one value for all. The 16 free-energy barriers to a first reaction on metals were 26% off, mostly too low, which misses (rev-vdW-DF2 was 26% off, mostly too low, and misses). The 14 free-energy barriers to a layer's decomposition on metals were 51% off, mostly too high, which misses, and is no better than guessing one value for all (rev-vdW-DF2 was 50% off, and misses). The worst was four times too high, in a perfect layer that left its fragments no free site, and 3 more layers gave no value. The 10 chances that a precursor reacts at a collision were 4.2 decades off, too high in 8, which misses, and is no better than guessing one value for all (rev-vdW-DF2 was 4.0 decades off, too high in 8, and misses). About half of those references are our estimates from the dose that saturates a face, whereas the calculation is for its best site. The 12 chances that H₂ or CH₄ reacts at a collision with a metal were 1.6 decades off, too high in 12, which passes (rev-vdW-DF2 was 1.0 decades off, too high in 10, and passes). The 43 full layers' densities were 27% off, which misses. On metals the outcome was right for 42 of 43 molecules that react on heating, and 18 of 27 that leave whole, which misses. Another 5 of its slowest cases hadn't ended. No rate was checked for a precursor of Mo, Ru or Hf, on a native oxide, or for any precursor on a layer.", "definitions": "Energies are electronic ones, in eV, with no zero-point term. A binding energy, a top and a reaction energy count from the surface and the molecule apart, and are negative where they lie lower. A reaction's top is its highest saddle, or what stands in for one, and its products may lie higher still. Its barrier is that top above the whole molecule's bound state, as it's given. No barrier was searched between that state and the gas or a path's start, so the desorption barrier is taken as the binding's size. A reaction's values are those of the site where its path was followed, and its product may lie lower at another. A table of the fastest reaction's rates takes each method's own fastest at each temperature. But on a layer each reaction's way in from the gas was followed too, and gives the top where it's the harder step. A layer's loss counts from the intact layer, with any co-reactant apart. It's that of one of the better-held molecules, so a weaker one may go sooner, and the last ones later. A method that has no value for it is given r²SCAN+rVV10's in the fates. Those and the uptakes are a freshly dosed layer's, before any co-reactant. A star marks what is bound to the surface, and ·H a molecule or ligand that has taken up a hydrogen.", "rates": {"about": "Rates are by transition-state theory, from each named method's energies on r²SCAN+rVV10's structures, with a value for each temperature. The spread is the range of the methods' logarithms. rev-vdW-DF2 and optB88-vdW are close kin, so their agreement shows little. Gases are ideal, with their translation, rigid rotation, symmetry number and spin. Calculated vibrations are r²SCAN+rVV10's harmonic ones, of the whole molecule and of the surface's light atoms that it engages. A small imaginary one counts as real, and any under 50 cm⁻¹ is raised to that. Estimated vibrations come from a rule of ours, which turns a gas's rigid motions into soft vibrations and is fitted to calculated ones, so their prefactors are only typical ones. On 919 calculated states, most of them outside that fit, it misses the free energy's thermal part by 12% on average (about 13-fold in a rate at 280 °C), and by far more with bulky ligands, so it's shifted to match a like calculated state where there is one. For a bulky precursor that is bonded or reacting on an insulator's layer, that shift instead comes from fits of ours to how tightly its structure is held, made on about 4,000 calculated states. With each face left out in turn, they miss those states' thermal part by 5% on average (about threefold in a rate at 250 °C). They're less sure in the most crowded states, and at a top that is no saddle. On a conductor's layer the same fits are used, and are less sure, since they were made on insulators. They're corrected there by half of their mean miss on the clean face, for that precursor or else for others. Every site is taken to cover 0.2 nm², to match the calculated one, to ignore its neighbours and to trap each molecule that strikes it while it's empty. Desorption follows from that by detailed balance. “At once” marks a constant over kT/h, about 10¹³ s⁻¹, where this theory fails and no spread is given. A reaction's rate is how fast an unreacted site is converted for good, if that were its only reaction. A product can fall back until its by-product leaves, or until a further step uses it up, which is assumed to take a second. Only the time that a site spends unreacted is counted, so a rate can exceed that step's. A layer's group that leaves as a molecule counts as lost only once it's in the gas. An H atom that splits off an arriving molecule on a metal is assumed not to return. The rate includes the wait for a molecule, so it can't exceed the collisions, and methods that all reach that limit may still differ on the barrier. Tunnelling, other conformers and a weakly bound molecule's free gliding are left out, so the spread isn't the whole error. These are single steps on an ideal face, and not rates of growth.", "celsius": [150, 250, 350], "pressures_Pa": {"precursor": 10, "inhibitor": 100, "co-reactant": 100}}, "surfaces": {"Ru(0001)": {"is": "bare Ru(0001)", "work_function_eV": {"r²SCAN+rVV10": 5.15}}, "H-terminated Si₃N₄": {"is": "β-Si₃N₄(0001) with 6.0 Si–H and 6.0 NH per nm²", "note": "The crystal's own narrow channels run straight through the slab, to its held back.", "slab's_band_edges_from_the_vacuum_eV": {"r²SCAN+rVV10": {"highest_filled": -5.17, "lowest_empty": -0.59}, "HSE06-D3(BJ)": {"highest_filled": -5.73, "lowest_empty": -0.74}}}}, "precursor_on_the_clean_surfaces": {"Ru(0001)": {"cell": "1.01 nm², 64 atoms before the gas, 3×3 k-points and 510 eV", "doubts": ["Some of these results are doubtful; see the notes after them."], "whole_molecule": {"held_by": "3 bonds between its Ru and the face's Ru and 5 bonds between its C and the face's Ru", "shortest_distances_Å": {"its Ru to the face's Ru": 2.56, "its C to the face's Ru": 2.14}, "its_most_stretched_bond": "Ru–C, by 114%", "bader_charge_of_the_bound_molecule_e": -0.38, "binding_energy_eV": {"r²SCAN+rVV10": -3.15, "rev-vdW-DF2": -2.7, "optB88-vdW": -2.62, "spread": "0.53 eV (17%)"}, "vibrations": "calculated", "desorption": {"log10_prefactor_per_second_at_250_C": 18.1, "log10_rate_constant_per_second": {"r²SCAN+rVV10": [-20.3, -13.0, -8.0], "rev-vdW-DF2": [-15.0, -8.6, -4.3], "optB88-vdW": [-14.0, -7.9, -3.7], "spread": [6.3, 5.1, 4.3]}}}, "fastest_reaction_by_r²SCAN+rVV10_at_250_C": {"equation": "Ru(EtCp)₂ → C₁₄H₁₇Ru* + H*, by C–H scission", "doubts": ["Its top is the highest structure on the lowest way through all that DFT's search calculated, and may be no true saddle.", "Some of these results are doubtful; see the notes after them."], "sort": "scission of one of its C–H bonds", "lengths_at_its_top_Å": {"C–H, parting": 1.44}, "bader_charge_of_the_gas's_atoms_at_its_end_e": -0.59, "barrier_eV": {"r²SCAN+rVV10": 0.21, "rev-vdW-DF2": 0.18, "optB88-vdW": 0.22, "spread": "0.04 eV (19%)"}, "reaction_energy_eV": {"r²SCAN+rVV10": -3.94, "rev-vdW-DF2": -3.44, "optB88-vdW": -3.31, "spread": "0.63 eV (16%)"}, "vibrations": "calculated", "log10_prefactor_per_second_at_250_C": 13.0, "notes_on_the_results": {"doubts": ["An approximate top stands in for its transition state, so its rate is rough.", "On its path the molecule comes near its periodic image, so the values include that contact."]}}, "log10_rate_of_the_fastest_reaction_per_site_per_second": {"r²SCAN+rVV10": [4.2, 4.1, 4.1], "rev-vdW-DF2": [4.2, 4.1, 4.1], "optB88-vdW": [4.2, 4.1, 4.1], "spread": [0.0, 0.0, 0.0]}, "other_reactions": [{"equation": "Ru(EtCp)₂ → Ru(EtCp)* + EtCp*", "no_result": "DFT followed it, but its top, its product or its rate was unsound, so its values are left out. As calculated it wasn't clearly faster than those that are given, though it might be."}], "notes_on_the_results": {"doubts": ["The bound molecule comes within 2.3 Å of its periodic image, so its energy includes that contact.", "The bound molecule has a bond far longer than in the gas (Ru–C, by 114%), so it's only loosely called whole. Its binding, and the barriers that count from it, are those of a molecule that has already opened or partly come apart."]}}, "H-terminated Si₃N₄": {"cell": "1.50 nm², 141 atoms before the gas, 1×1 k-points and 510 eV", "whole_molecule": {"held_by": "no bond or hydrogen bond, going by distances", "shortest_distances_Å": {"its C to the face's H": 2.45}, "bader_charge_of_the_bound_molecule_e": -0.01, "binding_energy_eV": {"r²SCAN+rVV10": -0.75, "rev-vdW-DF2": -0.68, "optB88-vdW": -0.93, "HSE06-D3(BJ)": -0.93, "ωB97M-V": -0.89, "spread": "0.25 eV (33%)"}, "vibrations": "calculated", "desorption": {"log10_prefactor_per_second_at_250_C": 17.4, "log10_rate_constant_per_second": {"r²SCAN+rVV10": [9.7, 11.2, 12.2], "rev-vdW-DF2": [10.5, 11.8, 12.7], "optB88-vdW": [7.5, 9.4, 10.7], "HSE06-D3(BJ)": [7.5, 9.4, 10.7], "ωB97M-V": [8.0, 9.9, 11.0], "spread": [3.0, 2.4, 2.0]}}}, "fastest_reaction_by_r²SCAN+rVV10_at_250_C": {"equation": "Si–H* + Ru(EtCp)₂ → Si–Ru(EtCp)* + EtCpH", "sort": "exchange of its EtCp with the face's Si–H", "lengths_at_its_top_Å": {"Si–H, parting": 2.8, "H–C, forming": 1.46, "Ru–Si, forming": 2.4}, "barrier_eV": {"r²SCAN+rVV10": 2.69, "rev-vdW-DF2": 2.58, "optB88-vdW": 2.59, "HSE06-D3(BJ)": 2.86, "ωB97M-V": 3.18, "spread": "0.60 eV (22%)"}, "reaction_energy_with_the_by_product_in_the_gas_eV": {"r²SCAN+rVV10": 1.99, "rev-vdW-DF2": 1.88, "optB88-vdW": 1.71, "HSE06-D3(BJ)": 1.8, "ωB97M-V": 1.99, "spread": "0.28 eV (14%)"}, "desorption_barrier_of_the_by_product_eV": {"r²SCAN+rVV10": 0.53, "rev-vdW-DF2": 0.46, "optB88-vdW": 0.57, "HSE06-D3(BJ)": 0.5, "ωB97M-V": 0.44, "spread": "0.13 eV (25%)"}, "vibrations": "calculated", "log10_prefactor_per_second_at_250_C": 12.6}, "log10_rate_of_the_fastest_reaction_per_site_per_second": {"r²SCAN+rVV10": [-24.4, -19.9, -16.8], "rev-vdW-DF2": [-23.8, -19.5, -16.5], "optB88-vdW": [-21.0, -17.2, -14.5], "HSE06-D3(BJ)": [-24.2, -19.8, -16.7], "ωB97M-V": [-28.6, -23.3, -19.7], "spread": [7.6, 6.1, 5.2]}, "other_reactions": [{"equation": "N–H* + Ru(EtCp)₂ → N–Ru(EtCp)* + EtCpH", "r²SCAN+rVV10": {"reaction_energy_with_the_by_product_in_the_gas_eV": 1.54}}]}}, "inhibitor_on_the_clean_surfaces": {"Ru(0001)": {"cell": "1.01 nm², 64 atoms before the gas, 3×3 k-points and 510 eV", "whole_molecule": {"held_by": "3 bonds between its C and the face's Ru and 1 bond between its N and the face's Ru", "shortest_distances_Å": {"its C to the face's Ru": 2.15, "its N to the face's Ru": 2.21}, "its_most_stretched_bond": "C–C, by 4%", "bader_charge_of_the_bound_molecule_e": -0.29, "binding_energy_eV": {"r²SCAN+rVV10": -3.48, "rev-vdW-DF2": -3.03, "optB88-vdW": -2.75, "spread": "0.73 eV (21%)"}, "vibrations": "calculated", "desorption": {"log10_prefactor_per_second_at_250_C": 19.0, "log10_rate_constant_per_second": {"r²SCAN+rVV10": [-22.2, -14.3, -8.9], "rev-vdW-DF2": [-16.8, -10.0, -5.3], "optB88-vdW": [-13.5, -7.2, -3.0], "spread": [8.7, 7.1, 5.9]}}}, "fastest_reaction_by_r²SCAN+rVV10_at_250_C": {"equation": "aniline → NHPh* + H*, by N–H scission", "doubts": ["Some of these results are doubtful; see the notes after them."], "sort": "scission of its N–H bond", "lengths_at_its_top_Å": {"N–H, parting": 1.45}, "bader_charge_of_the_gas's_atoms_at_its_end_e": -1.01, "barrier_eV": {"r²SCAN+rVV10": 0.95, "rev-vdW-DF2": 0.91, "optB88-vdW": 0.94, "spread": "0.04 eV (4%)"}, "top_eV": {"r²SCAN+rVV10": -2.53, "rev-vdW-DF2": -2.12, "optB88-vdW": -1.8, "spread": "0.73 eV (29%)"}, "reaction_energy_eV": {"r²SCAN+rVV10": -3.47, "rev-vdW-DF2": -3.03, "optB88-vdW": -2.73, "spread": "0.74 eV (21%)"}, "vibrations": "calculated and estimated", "log10_prefactor_per_second_at_250_C": 13.3, "notes_on_the_results": {"doubts": ["By r²SCAN+rVV10 at 250 °C its H could return within a second, so its rate holds only if that H is carried off.", "Its reaction energy is that of a lower form of the product, to which no way was calculated."]}}, "log10_rate_of_the_fastest_reaction_per_site_per_second": {"r²SCAN+rVV10": [4.1, 5.3, 5.3], "rev-vdW-DF2": [4.6, 5.3, 5.3], "optB88-vdW": [4.2, 5.3, 5.3], "spread": [0.5, 0.0, 0.0]}, "other_reactions": [{"equation": "aniline → C₆H₆N* + H*, by C–H scission", "r²SCAN+rVV10": {"top_eV": -2.55, "reaction_energy_eV": -3.14}}]}, "H-terminated Si₃N₄": {"cell": "1.50 nm², 141 atoms before the gas, 1×1 k-points and 510 eV", "whole_molecule": {"held_by": "1 hydrogen bond between its N and the face's H", "shortest_distances_Å": {"its N to the face's H": 2.13}, "bader_charge_of_the_bound_molecule_e": 0.04, "binding_energy_eV": {"r²SCAN+rVV10": -0.63, "rev-vdW-DF2": -0.6, "optB88-vdW": -0.75, "HSE06-D3(BJ)": -0.75, "ωB97M-V": -0.71, "spread": "0.15 eV (24%)"}, "vibrations": "calculated", "desorption": {"log10_prefactor_per_second_at_250_C": 16.9, "log10_rate_constant_per_second": {"r²SCAN+rVV10": [10.7, 11.9, 12.7], "rev-vdW-DF2": [11.1, 12.3, 13.0], "optB88-vdW": [9.3, 10.8, 11.8], "HSE06-D3(BJ)": [9.3, 10.8, 11.7], "ωB97M-V": [9.8, 11.2, 12.1], "spread": [1.8, 1.5, 1.3]}}}, "fastest_reaction_by_r²SCAN+rVV10_at_250_C": {"equation": "Si–H* + aniline → Si–NHPh* + H₂", "sort": "coupling of its N–H with the face's Si–H, which frees H₂", "lengths_at_its_top_Å": {"Si–H, parting": 1.79, "N–H, parting": 1.26, "H–H, forming": 1.02, "N–Si, forming": 1.96}, "barrier_eV": {"r²SCAN+rVV10": 2.32, "rev-vdW-DF2": 2.28, "optB88-vdW": 2.39, "HSE06-D3(BJ)": 2.38, "ωB97M-V": 2.51, "spread": "0.23 eV (10%)"}, "top_eV": {"r²SCAN+rVV10": 1.69, "rev-vdW-DF2": 1.68, "optB88-vdW": 1.64, "HSE06-D3(BJ)": 1.63, "ωB97M-V": 1.8, "spread": "0.17 eV (10%)"}, "reaction_energy_with_the_by_product_in_the_gas_eV": {"r²SCAN+rVV10": -0.64, "rev-vdW-DF2": -0.59, "optB88-vdW": -0.7, "HSE06-D3(BJ)": -0.67, "ωB97M-V": -0.68, "spread": "0.11 eV (17%)"}, "the_same_with_the_product_settled_to_a_lower_form_which_the_rates_do_not_use_eV": {"r²SCAN+rVV10": -0.75, "rev-vdW-DF2": -0.68, "optB88-vdW": -0.81, "HSE06-D3(BJ)": -0.79, "ωB97M-V": -0.79, "spread": "0.13 eV (17%)"}, "desorption_barrier_of_the_by_product_eV": {"r²SCAN+rVV10": 0.09, "rev-vdW-DF2": 0.09, "optB88-vdW": 0.12, "HSE06-D3(BJ)": 0.11, "ωB97M-V": 0.11, "spread": "0.03 eV"}, "vibrations": "calculated", "log10_prefactor_per_second_at_250_C": 12.2}, "log10_rate_of_the_fastest_reaction_per_site_per_second": {"r²SCAN+rVV10": [-19.2, -15.5, -12.9], "rev-vdW-DF2": [-19.1, -15.3, -12.8], "optB88-vdW": [-18.5, -14.9, -12.5], "HSE06-D3(BJ)": [-18.5, -14.9, -12.4], "ωB97M-V": [-20.5, -16.6, -13.8], "spread": [2.0, 1.7, 1.4]}, "other_reactions": [{"equation": "aniline → NHPh* + H*, by N–H scission, opening one of the face's Si–N bonds", "r²SCAN+rVV10": {"top_eV": 1.36, "reaction_energy_eV": 1.08}, "notes_on_the_results": {"doubts": ["At 250 °C its product mostly falls back."]}}]}}, "inhibitor_layers": {"Ru(0001)": {"form": "a layer of C₆H₆N from aniline, held by N–Ru and C–Ru bonds (aniline → C₆H₆N* + ½ H₂)", "molecules_in_the_cell": 3, "molecules_per_nm2": 1.9, "height_Å": 2.6, "bonds_to_the_face": {"N–Ru": {"for_each_molecule": 1.0, "mean_Å": 2.14}, "C–Ru": {"for_each_molecule": 4.7, "mean_Å": 2.28}}, "share_of_the_face_hidden_from_above": 0.74, "widest_opening_from_above_Å": 3.6, "widest_opening_with_one_missing_Å": 6.8, "energy_of_adding_the_first_eV": {"r²SCAN+rVV10": -2.85, "rev-vdW-DF2": -2.47, "optB88-vdW": -2.26, "spread": "0.59 eV (21%)"}, "loss_by_H₂": {"equation": "C₆H₆N* + H₂ → aniline + H*", "doubts": ["Some of these results are doubtful; see the notes after them."], "top_eV": {"rev-vdW-DF2": -0.07, "optB88-vdW": 0.04}, "note": "In r²SCAN+rVV10 its top is crossed far faster than this, and the rate is set by the escape of what leaves.", "reaction_energy_with_the_by_product_adsorbed_eV": {"rev-vdW-DF2": -0.86, "optB88-vdW": -0.77}, "reaction_energy_with_the_by_product_in_the_gas_eV": {"r²SCAN+rVV10": 1.84, "rev-vdW-DF2": 1.58, "optB88-vdW": 1.45, "spread": "0.39 eV (21%)"}, "vibrations": "calculated", "log10_rate_per_molecule_per_second": {"r²SCAN+rVV10": [-14.5, -9.3, -6.3], "rev-vdW-DF2": [-10.7, -6.8, -4.2], "optB88-vdW": [-9.2, -5.6, -3.2], "spread": [5.3, 3.7, 3.1]}, "notes_on_the_results": {"doubts": ["The layer is crowded, in that its weakest molecule gains 0.5 eV less than a lone one in r²SCAN+rVV10. Any one molecule's loss can relieve that, so a fast loss may only thin the layer."]}}}, "H-terminated Si₃N₄": {"no_layer": "No layer was built, since by r²SCAN+rVV10 the whole molecule leaves within a second even at 100 °C, and no reaction that was found would leave a lasting product within an hour at 1 kPa and up to 400 °C."}}, "precursor_on_a_full_layer": {"Ru(0001)": {"cell": "1.57 nm², with 139 atoms in the slab and its layer, 2×2 k-points and a cutoff of 510 eV", "not_searched": ["No further reaction was searched, since in the learned potential the precursor reacts freely with the face itself."], "whole_molecule": {"held_by": "no bond or hydrogen bond, going by distances", "shortest_distances_Å": {"its H to the face's Ru": 2.76}, "height_of_its_Ru_above_the_undisturbed_layer's_highest_heavy_atom_Å": 3.2, "bader_charge_of_the_bound_molecule_e": -0.05, "binding_energy_eV": {"r²SCAN+rVV10": -1.04, "rev-vdW-DF2": -0.87, "optB88-vdW": -1.16, "spread": "0.29 eV (28%)"}, "vibrations": "estimated", "desorption": {"log10_prefactor_per_second_at_250_C": 18.2, "log10_rate_constant_per_second": {"r²SCAN+rVV10": [7.2, 9.3, 10.8], "rev-vdW-DF2": [9.2, 11.0, 12.1], "optB88-vdW": [5.8, 8.2, 9.8], "spread": [3.4, 2.8, 2.3]}}}, "fastest_reaction_by_r²SCAN+rVV10_at_250_C": {"equation": "Ru(EtCp)₂ → C₁₄H₁₇Ru* + H*, by C–H scission", "doubts": ["Some of these results are doubtful; see the notes after them."], "sort": "scission of one of its C–H bonds", "lengths_at_its_top_Å": {"C–H, parting": 1.45}, "barrier_eV": {"r²SCAN+rVV10": 0.27, "rev-vdW-DF2": 0.42, "optB88-vdW": 0.59, "spread": "0.32 eV (119%)"}, "top_eV": {"r²SCAN+rVV10": -0.77, "rev-vdW-DF2": -0.44, "optB88-vdW": -0.57, "spread": "0.33 eV (43%)"}, "reaction_energy_eV": {"r²SCAN+rVV10": -1.58, "rev-vdW-DF2": -1.19, "optB88-vdW": -1.29, "spread": "0.39 eV (25%)"}, "vibrations": "estimated", "log10_prefactor_per_second_at_250_C": 12.8, "notes_on_the_results": {"doubts": ["By r²SCAN+rVV10 at 250 °C its H could return within a second, so its rate holds only if that H is carried off."]}}, "log10_rate_of_the_fastest_reaction_per_site_per_second": {"r²SCAN+rVV10": [4.2, 4.1, 4.1], "rev-vdW-DF2": [4.1, 3.7, 3.0], "optB88-vdW": [4.2, 4.1, 3.8], "spread": [0.1, 0.4, 1.1]}}}, "precursor_on_a_layer_with_one_molecule_missing": {"Ru(0001)": {"cell": "1.57 nm², with 126 atoms in the slab and its layer, 2×2 k-points and a cutoff of 510 eV", "not_searched": ["No further reaction was searched, since in the learned potential the precursor reacts freely with the face itself."], "whole_molecule": {"held_by": "bonding of its Ru to the face's Ru and bonding of its C to the face's Ru", "shortest_distances_Å": {"its C to the face's Ru": 2.17, "its Ru to the face's Ru": 2.52}, "height_of_its_Ru_above_the_undisturbed_layer's_highest_heavy_atom_Å": 0.0, "bader_charge_of_the_bound_molecule_e": -0.59, "binding_energy_eV": {"r²SCAN+rVV10": -1.99, "rev-vdW-DF2": -1.62, "optB88-vdW": -1.64, "spread": "0.37 eV (19%)"}, "vibrations": "estimated", "desorption": {"log10_prefactor_per_second_at_250_C": 19.0, "log10_rate_constant_per_second": {"r²SCAN+rVV10": [-4.4, 0.1, 3.1], "rev-vdW-DF2": [0.0, 3.7, 6.1], "optB88-vdW": [-0.2, 3.5, 6.0], "spread": [4.4, 3.6, 3.0]}}}, "fastest_reaction_by_r²SCAN+rVV10_at_250_C": {"equation": "Ru(EtCp)₂ → C₁₄H₁₇Ru* + H*, by C–H scission", "sort": "scission of one of its C–H bonds", "lengths_at_its_top_Å": {"C–H, parting": 1.45}, "barrier_eV": {"r²SCAN+rVV10": 0.37, "rev-vdW-DF2": 0.4, "optB88-vdW": 0.53, "spread": "0.16 eV (43%)"}, "top_eV": {"r²SCAN+rVV10": -1.63, "rev-vdW-DF2": -1.22, "optB88-vdW": -1.11, "spread": "0.52 eV (32%)"}, "reaction_energy_eV": {"r²SCAN+rVV10": -2.4, "rev-vdW-DF2": -1.94, "optB88-vdW": -1.83, "spread": "0.57 eV (24%)"}, "vibrations": "estimated", "log10_prefactor_per_second_at_250_C": 12.6}, "log10_rate_of_the_fastest_reaction_per_site_per_second": {"r²SCAN+rVV10": [4.2, 4.1, 4.1], "rev-vdW-DF2": [4.2, 4.1, 4.1], "optB88-vdW": [4.2, 4.1, 4.1], "spread": [0.0, 0.0, 0.0]}}}, "comparison": {"about": "These are calculated steps on ideal slabs, and no forecast of whether or where a film grows, even where the methods agree. A rule that we built on such steps called 22 of 50 published cases of selective deposition rightly (44%), where always saying “no selectivity” gets 25. What follows comes from the same states as the rates above. The precursor's uptake is how often an empty site gains it for at least a second. Where the bound molecule stays that long, every collision is assumed to count, less any that a calculated saddle before that state turns back. Otherwise it's the collisions times the chance of its likeliest reaction that leaves its central atom there. It has a range where a product can fall back or carry that atom off, or where the whole molecule, if it ignored its neighbours, would fill most sites but leaves within a second, as the further step that uses that state up takes a second or no time. Where r²SCAN+rVV10 has a by-product leave within that second, its calculated exit is the further step, and gives no range. By our own criterion the inhibitor stays where a lone molecule takes the layer's form within 100 s at 100 Pa, and then can't return to the gas within a second. A form that loses an H to a metal, or an acidic one to a bare metallic nitride's N or a metal's adsorbed O (whose hop to the metal is assumed), stays instead unless it's over 0.2 eV uphill in free energy, with that H adsorbed or gone as H₂ at 0.1 Pa, and always where we lack the H's energy. The layer is then taken to be complete, unless heat removes one of its molecules, or takes one over the top of a scission on a metal (other than a β hydrogen's), within a second, which may only thin it, and the precursor then has no rate. Nor has it where a form that wouldn't last crosses such a top, or loses one of two fragments other than H, sooner than it returns to the gas. Otherwise, where no form stays the surface is taken to be clean, though a few molecules may still break there, and where only another form does, whose layer wasn't calculated, the precursor has no rate. A layer is full by our own cut-off on what a further molecule gains, and a missing molecule's site is as it was before the inhibitor came. Further bonds, cross-links and reactions of a molecule's leftover ligands are left out, and only a few sorts of loss were searched. A form that has given off a by-product is assumed not to return, though on a hydroxylated oxide it might, by taking a neighbouring OH's proton.", "the_inhibitor's_fate": {"Ru(0001)": {"note": "These leave out its decomposition, which has no calculated rate.", "r²SCAN+rVV10": ["stays unless it decomposes", "stays unless it decomposes", "stays unless it decomposes"], "rev-vdW-DF2": ["stays unless it decomposes", "stays unless it decomposes", "stays unless it decomposes"], "optB88-vdW": ["stays unless it decomposes", "stays unless it decomposes", "stays unless it decomposes"]}, "H-terminated Si₃N₄": {"r²SCAN+rVV10": ["reacts too slowly to stay", "reacts too slowly to stay", "reacts too slowly to stay"], "rev-vdW-DF2": ["reacts too slowly to stay", "reacts too slowly to stay", "reacts too slowly to stay"], "optB88-vdW": ["reacts too slowly to stay", "reacts too slowly to stay", "reacts too slowly to stay"], "HSE06-D3(BJ)": ["reacts too slowly to stay", "reacts too slowly to stay", "reacts too slowly to stay"], "ωB97M-V": ["reacts too slowly to stay", "reacts too slowly to stay", "reacts too slowly to stay"]}}, "log10_of_the_precursor's_uptake_on_Ru(0001)_over_that_on_H-terminated Si₃N₄": {"without the inhibitor": {"r²SCAN+rVV10": [28.5, 24.0, 20.9], "rev-vdW-DF2": [28.0, 23.6, 20.6], "optB88-vdW": [25.2, 21.3, 18.6], "spread": [3.3, 2.7, 2.3]}}, "at_250_C": {"the inhibitor": "By r²SCAN+rVV10, on Ru(0001) the inhibitor stays unless it decomposes, and on H-terminated Si₃N₄ it reacts too slowly to stay. On Ru(0001) one more molecule would still lower the free energy, by about 0.2 eV, so a real layer may be denser, and may block better. On Ru(0001) no rate is given for the layer's loss by heat. The film's own surface is like Ru(0001), so in this model further doses of the inhibitor would fare on the film as they do there.", "without the inhibitor": "By r²SCAN+rVV10, on Ru(0001) the precursor binds by 3.2 eV and stays, and is assumed to be taken up at every collision, which is an upper limit, as any barrier on its way in is left out. On Ru(0001) its bound state already has a bond far longer than in the gas, and so is partly reacted. On H-terminated Si₃N₄ the precursor is taken up by reacting (Si–H* + Ru(EtCp)₂ → Si–Ru(EtCp)* + EtCpH), at under 10^-10 s⁻¹. Its calculated uptake is at least tenfold faster on Ru(0001) by all 3 methods."}}, "run_times": {"about": "Measured hours of all the calculations that this pair draws on, most of which other records share. A card is a GPU.", "programs": ["dft", "dft", "PET-MAD-S 1.6.0", "simple-dftd3 1.7"], "r²SCAN+rVV10": {"core_hours": 1851.42, "card_hours": 0.26}, "rev-vdW-DF2": {"core_hours": 150.5}, "optB88-vdW": {"core_hours": 152.59}, "HSE06-D3(BJ)": {"core_hours": 31.21}, "ωB97M-V": {"core_hours": 215.16, "card_hours": 0.01}, "searches, and other runs": {"core_hours": 515.65, "card_hours": 0.26}}}